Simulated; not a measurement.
{"formula": "Sr2Au6GaSn", "space_group": "Pmmn", "property": "Mössbauer parameters", "of": {"nucleus": "119Sn"}, "method": {"name": "r²SCAN", "program": "dft", "known_error": "In our tests its isomer shifts missed 27 measured ones by 0.12 mm/s on average, and its splittings were typically a quarter off, and too large for tin(II)."}, "notes": ["The parameters are for atoms at rest. Velocities are for the γ ray of 23.87 keV. The splitting has the sign of eQVzz, for the excited level's tabulated quadrupole moment Q of −132 mb (Stone, IAEA, INDC(NDS)-0833, 2021).", "The isomer shift is against CaSnO₃ or SnO₂, from the density at the nucleus by a straight line that is fitted to the measured shifts of 27 sites. How well it ranks similar crystals hasn't been tested.", "Spin–orbit coupling is left out, which can move the gradients at and beside Au and Sn. In our tests it moved some heavy elements' by next to nothing, and Bi's in Bi₂Se₃ by over half.", "Where the asymmetry is near 1, the signs and Vzz's axis say little."], "values": {"sites": {"Sn": {"isomer_shift_mm_per_s": 1.82, "quadrupole_splitting_mm_per_s": -0.75, "Vzz_1e21_V_per_m2": 8.02, "asymmetry": 0.93, "Vzz_axis": "along c"}}}, "structure": {"origin_choice": 2, "cell": {"a": 5.794, "b": 8.966, "c": 9.21}, "sites": [["Sr", "4e", 0.25, 0.4998, 0.2299], ["Au", "4e", 0.25, 0.501, 0.6066], ["Au", "4f", 0.0067, 0.25, 0.9797], ["Au", "4f", 0.503, 0.25, 0.5095], ["Ga", "2a", 0.25, 0.25, 0.7499], ["Sn", "2b", 0.25, 0.75, 0.7758]], "relaxed_in": "r²SCAN", "starting_structure": "a calculated one from the Alexandria database"}, "ground_state": {"method": "r²SCAN", "program": "dft", "energy_above_hull_meV_per_atom": 45, "magnetic_order": "none"}, "notes_on_the_results": {"notes": ["At Sn, a coarser mesh of k-points changes the quadrupole splitting by 0.04 mm/s.", "By Löwdin's projections, Sn's valence shell holds 1.48 s and 3.13 p electrons, of which the p orbital along the axis of Vzz holds 0.96 electrons, and the two across it 1.08 each on average. These counts move charge from anions to cations, so they compare only between sites with like neighbours, and to about 0.03 electron. In our tests an imbalance of under 0.2 electron followed the gradient poorly. In a few test crystals an s electron was worth about +3.6 mm/s of shift, and a p electron −0.4."]}, "run_times": {"this_property": ["r²SCAN single point with electric field gradients, 2 runs (20 atoms): 67 s (400 k-points) and 81 s (180 k-points) on 16 vCPUs (Intel Xeon).", "r²SCAN single point (20 atoms, 180 k-points): 56 s on 16 vCPUs (Intel Xeon).", "Together these used 54 vCPU-minutes."]}}